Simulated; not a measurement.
{"formula": "La2YMg5", "space_group": "I4/mmm", "property": "Bader charges", "method": {"name": "r²SCAN, with Bader's analysis of the density", "program": "our DFT code", "known_error": "In our tests on over 100 crystals, our DFT code's and VASP's mean charges of an element differed by 0.01 e in the median, and by about 0.3 e at most, in perchlorates, where our DFT code's match a calculation with all the electrons."}, "notes": ["Sites are numbered by element in the order of the structure's list, and are given only where an element's atoms differ by 0.05 e or more.", "A Bader charge is not an oxidation state: in a salt it's usually smaller, and in an alloy it also counts how the atoms share the space.", "Our own script averages the atoms' charges, and gives any maximum of the density on a bond between two like atoms of a non-metal or metalloid to those atoms.", "Electrons between the atoms, as in an electride, count as an atom's unless the density has a maximum there."], "caution": "The crystal's structure or ground state is in some doubt; see the notes after the results.", "structure": {"cell": {"a": 5.203, "c": 16.545}, "sites": [["La", "4e", 0, 0, 0.2615], ["Y", "2a", 0, 0, 0], ["Mg", "2b", 0, 0, 0.5], ["Mg", "8g", 0, 0.5, 0.1113]], "relaxed_in": "r²SCAN", "starting_structure": "a calculated one from the Alexandria database"}, "values": {"mean_charges_e": {"La": 0.63, "Y": 0.84, "Mg": -0.42}, "charges_of_unlike_sites_e": {"Mg1": 0.72, "Mg2": -0.7}, "mean_basin_volumes_Å3": {"La": 31.9, "Y": 25.1, "Mg": 27.0}}, "ground_state": {"method": "r²SCAN", "program": "our DFT code", "energy_above_hull_meV_per_atom": 46, "magnetic_order": "ferromagnetic", "kind_of_order_is_decided_in_this_method": false}, "notes_on_the_results": {"notes": ["The remaining notes are on the crystal's structure and ground state.", "The magnetic order is undecided, since the lowest states are too close to rank with confidence. DFT often gives a metal weak moments that the real one lacks, so this one's may not be real."]}, "run_times": {"this_property": ["Our DFT code, r²SCAN single point with Bader charges (8 atoms, 392 k-points, spin-polarised): 59 s on 4 vCPUs (AMD EPYC)."]}}